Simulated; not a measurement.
{"formula": "Ba1.25Sr0.75SiO4", "space_group": "Pnma", "property": "random alloy", "of": {"alloy": "(Ba1-xSrx)2SiO4", "x": 0.375}, "method": {"name": "r²SCAN on a special quasirandom cell of 112 atoms, at 0 K and without the entropy of mixing; the gap is HSE06's without spin–orbit coupling, self-consistent on one k-point, plus what a dense mesh adds in the end members, and with degenerate band edges averaged", "program": "The DFT code, and icet 4.0 for the arrangement"}, "notes": ["Sr is spread evenly over 2 kinds of site, though real atoms may prefer one."], "caution": "Some of these results are doubtful; see the notes after them.", "structure": {"cell": {"a": 7.374, "b": 5.757, "c": 10.102}, "sites": [[{"Ba": 0.625, "Sr": 0.375}, "4c", 0.0031, 0.25, 0.1959], [{"Ba": 0.625, "Sr": 0.375}, "4c", 0.3379, 0.25, 0.9189], ["Si", "4c", 0.2756, 0.25, 0.5812], ["O", "4c", 0.1882, 0.25, 0.432], ["O", "4c", 0.4947, 0.25, 0.5769], ["O", "8d", 0.2004, 0.0196, 0.6555]], "relaxed_in": "r²SCAN", "starting_structure": "one between the relaxed Ba2SiO4 and Sr2SiO4, both begun in the structure of Ba2SiO4, which is a calculated one from the Materials Project"}, "values": {"band_gap_eV": 6.29, "band_gap_with_spin_orbit_eV": 6.29, "gap_type": "direct", "valence_top_at": "Γ", "conduction_bottom_at": "Γ", "bowing_at_this_x_eV": null, "end_members_gaps_in_this_structure_eV": {"Ba2SiO4": 6.42, "Sr2SiO4": 6.24}, "mixing_energy_meV_per_atom": 11.2, "interaction_parameter_eV_per_shared_site": 0.167, "formation_energy_eV_per_atom": -3.262, "density_g_per_cm3": 5.1, "volume_Å3_per_atom": 15.31, "volume_above_vegards_law_percent": 0.9}, "ground_state": {"method": "r²SCAN", "program": "dft", "energy_above_hull_meV_per_atom": 25}, "notes_on_the_results": {"notes": ["The cell didn't keep the structure that is given, since the atoms of one kind of site moved 0.26 Å together, so its values are those of a distorted form.", "The bowing has no value, since the cell left the end members' symmetry. Taken as they stand, the gaps would give 0.26 eV.", "By a learned potential, Sr2SiO4 would distort in this structure and gain 7 meV per atom. Its energy and volume leave that out, while the alloy's cell was free to distort, so the mixing energy may be too low, and the departure from Vegard's law may be the distortion's.", "Among measured and predicted phases the hull is of BaSrSiO4 (P2_12_12_1) and Ba2SiO4 (Pnma), and lies 14 meV per atom below the end members in this structure, from which the mixing energy is taken.", "The structure is the supercell's average, in Ba2SiO4's symmetry, and the atoms lie up to 0.55 Å from its sites. A learned potential took the relaxation's first steps, and DFT finished it.", "The formation energy is relative to fcc Sr (ferromagnetic in r²SCAN, unlike the real metal; the moments lower that metal by about 8 meV per Sr atom), bcc Ba, diamond Si and O₂ molecules."], "on_the_method": {"known_error": "In our tests on 19 crystals other than halides to which it gave over 6 eV, HSE06 missed the measured gap, mostly an edge of absorption, by 0.65 eV on average, and was usually too narrow."}}, "run_times": {"this_property": ["r²SCAN single point (28 atoms, 24 k-points, spin-polarised): 20 s on 4 vCPUs (AMD EPYC).", "r²SCAN single point (28 atoms, 90 k-points): 7 s on 16 vCPUs (AMD EPYC).", "r²SCAN relaxation (28 atoms, 24 k-points, 5 steps): 9 s on 16 vCPUs (Intel Xeon).", "r²SCAN single point with band energies, 2 runs (28 atoms, 24 k-points): 6 s (bands at 14 k-points) and 9 s (bands at 57 k-points) on 16 vCPUs (AMD EPYC).", "The learned potential PET-MAD, first guess at the structure, which DFT may not use (28 atoms): 15 s on 4 vCPUs (AMD EPYC).", "r²SCAN single point, 4 runs (28 atoms): from 13 s (24 k-points, spin-polarised) to 26 s (32 k-points) on 4 vCPUs (AMD EPYC), summing to 76 s.", "r²SCAN single point (28 atoms, 96 k-points): 11 s on 16 vCPUs (AMD EPYC).", "r²SCAN relaxation, 3 runs: from 8 s (28 atoms, 24 k-points, 4 steps) to 1.7 min (112 atoms, 2×2×2 k-mesh, 9 steps) on 16 vCPUs (AMD EPYC), summing to 2.0 min.", "r²SCAN single point with band energies, 2 runs: 12 s (28 atoms, 24 k-points, bands at 54 k-points) and 28 s (112 atoms, 1 k-point, bands at 4 k-points) on 16 vCPUs (AMD EPYC).", "r²SCAN single point with band energies, 3 runs (28 atoms): from 8 s (24 k-points, bands at 4 k-points) to 13 s (4 k-points, bands at 3 k-points) on 4 vCPUs (AMD EPYC), summing to 32 s.", "The learned potential PET-MAD, relaxations of the shaken end members, with the choice of their supercell (112 atoms): 3.0 min on 4 vCPUs (AMD EPYC).", "HSE06 single point with band energies, 4 runs (28 atoms, bands at 3 k-points): from 20 s (18 k-points) to 33 s (4 k-points) on 16 vCPUs (AMD EPYC), summing to 1.7 min.", "icet and the learned potential PET-MAD, search for a special quasirandom structure, and its relaxation to start DFT from (112 atoms): 2.0 min on 4 vCPUs (AMD EPYC).", "r²SCAN+SOC single point with band energies, 2 runs (28 atoms, 4 k-points, bands at 3 k-points): 12 to 13 s each on 16 vCPUs (AMD EPYC).", "HSE06 single point with unfolded bands (112 atoms, 1 k-point, bands at 3 k-points): 21 min on 16 vCPUs (AMD EPYC).", "Together these used 7.6 vCPU-hours.", "Its runs, timed or not, include those on its pure end members."]}}